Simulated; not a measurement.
{"formula": "CsLiSbCl6", "space_group": "P312", "property": "effective masses", "method": {"name": "r²SCAN+rVV10 without spin–orbit coupling or phonons, as the bare bands' conductivity masses, averaged over each edge's carriers at 300 K", "program": "The DFT code and BoltzTraP2 26.3.1"}, "notes": ["A carrier's mass is the harmonic mean over directions.", "The distance to the next band is the least at one k-point, among the states within 0.1 eV of the edge.", "The moments are held in their order, which a real crystal may have lost at 300 K. Another order, even of nearly the same energy, can halve or double a heavy mass.", "Values are capped at 50 mₑ. A heavier mass is only rough, and the interpolation's noise can make it far too light.", "The remaining notes are on the crystal's structure and ground state.", "r²SCAN+rVV10 can choose the wrong magnetic order, or give one to a crystal that really has none."], "caution": "Some of these results are doubtful; see the notes after them.", "values": {"electron_mass_mₑ": 10, "electron_masses_by_direction_mₑ": {"in the ab plane": 7.0, "along c": "over 50"}, "electron_density_of_states_mass_mₑ": 4.5, "effective_density_of_conduction_states_at_300_K_per_cm3": 2.4e+20, "distance_to_the_next_conduction_band_of_its_spin_eV": 3.45, "hole_mass_mₑ": 35, "hole_masses_by_direction_mₑ": {"in the ab plane": 24, "along c": "over 50"}, "hole_density_of_states_mass_mₑ": 19, "effective_density_of_valence_states_at_300_K_per_cm3": 2.1e+21, "distance_to_the_next_valence_band_of_its_spin_eV": 1.64}, "structure": {"cell": {"a": 6.533, "c": 7.801}, "sites": [["Cs", "1a", 0, 0, 0], ["Li", "1d", "1/3", "2/3", 0.5], ["Sb", "1f", "2/3", "1/3", 0.5], ["Cl", "6l", 0.3674, 0.0029, 0.6861]], "relaxed_in": "r²SCAN+rVV10", "starting_structure": "a calculated one from the Alexandria database"}, "ground_state": {"method": "r²SCAN+rVV10", "program": "dft", "energy_above_hull_meV_per_atom": 94, "magnetic_order": "antiferromagnetic", "kind_of_order_is_decided_in_this_method": false}, "notes_on_the_results": {"notes": ["Electrons: 7.02 mₑ in the ab plane and 96 along c, with a harmonic mean of 10.2. Their density-of-states mass, with all bands and valleys, is 4.53 mₑ. At the edge's own wavevector, the next band of its spin lies 3.70 eV higher. Among the states within 0.1 eV of the edge, that vertical distance falls to about 3.45 eV.", "Holes: 23.7 mₑ in the ab plane and 1500 along c, with a harmonic mean of 35.3. Their density-of-states mass, with all bands and valleys, is 19.2 mₑ. At the edge's own wavevector, the next band of its spin lies 1.72 eV lower. Among the states within 0.1 eV of the edge, that vertical distance falls to about 1.64 eV.", "The gap of these bands, 0.38 eV, is well under HSE06's, 0.91, so their edges may be other states than the real ones, or have other shapes.", "The magnetic cell is twice as large as the crystal's primitive cell. That folds the bands, so the next band can be the same one, brought from another wavevector.", "The remaining notes are on the crystal's structure and ground state.", "The magnetic order is undecided, since the lowest states are too close to rank with confidence.", "The gap depends on the order: in r²SCAN+rVV10 and on the same k-points, another state, with a net moment of 1.0 μB per formula unit, has a gap that is 0.12 eV narrower.", "In r²SCAN+rVV10, a gap as narrow as this crystal's is often half the real one, or less.", "By the formula's charges, its Sb has a partly filled s shell, so in the real crystal those ions may split into two valences, and have no moments. In our tests the lowest forms of BaBiO₃, SrBiO₃ and BiO₂ had two Bi sites and no moments."], "on_the_method": {"known_error": "We have no test on magnets or on bands as narrow as its electrons' and holes', whose masses depend strongly on the functional, and whose real carriers often hop as small polarons."}}, "run_times": {"this_property": ["r²SCAN+rVV10 single point with band energies, 5 runs (18 atoms, 75 k-points, spin-polarised): from 11 s (bands at 1 k-point) to 3.8 min (bands at 320 k-points) on 16 vCPUs (Intel Xeon), summing to 7.4 min.", "BoltzTraP2, band interpolation and Boltzmann transport (18 atoms, 4 bands, 50 irreducible k-points): 2 s on 4 vCPUs (AMD EPYC).", "Together these used 2.0 vCPU-hours."]}}